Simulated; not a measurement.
{"title": "A matched pair for the selective deposition of HfO₂: HfI₄, with no inhibitor, on Si₃N₄ and on SiO₂", "precursor": "HfI₄ [hafnium tetraiodide]", "series": ["Selective deposition: HfI₄ [hafnium tetraiodide], with no inhibitor, on two surfaces. The first is each member in turn, and the second is amorphous SiO₂ with 4.1 OH per nm²", "Selective deposition: each precursor, with no inhibitor, on two surfaces. The first is amorphous Si₃N₄ with 4.3 NH₂ and 4.3 NH per nm², and the second is amorphous SiO₂ with 4.1 OH per nm²"], "method": "Plane-wave PAW DFT, on periodic slabs. Learned potentials quenched any glass and proposed the poses and paths, and r²SCAN+rVV10 refined the lowest, so it gives the structures, bond lengths and charges. The other functionals' energies are single points on those structures, with hybrids only where the slab has a gap. A lower pose or path may exist, and only a few sorts of first reaction were searched.", "known_errors": "Such calculations failed our test of whether they predict a measured selectivity. A kinetic rule, which we fixed beforehand, turned their energies into a call of growth on one surface, on the other, or with no selectivity. It was right for 22 of 50 published cases (44%), where always saying “no selectivity” is right for 25. Of the 25 selective cases it got 6 and had 3 backwards, and it called 9 of the other 25 selective. Where all the functionals agreed it was right for 19 of 38. On 24 further cases it got 11, as does that same guess. This tests the slabs, the energies and that rule together, and says nothing of any one energy's accuracy. The simpler comparisons of rates that are given here weren't tested themselves, and neither they nor the methods' agreement should be read as a forecast of whether or where a film grows. Each surface is one small, ideal patch, which is taken to stay as it is. A rate is that of the most reactive site that was found, however scarce, so a face with few such sites can seem as reactive as one with many. Steps, grain boundaries, dirt, later reactions, the precursor's decomposition in the gas and the growth of nuclei are left out, so a ratio of first steps' rates isn't a film's selectivity. This method's transition states missed our check against measurements: r²SCAN+rVV10 put 18 of 19, mostly of small molecules on silicon and metals, lower against the gas than experiments do, and was off by 0.38 eV on average (76% of their mean size, or 3.7 decades in a rate at 250 °C), and rev-vdW-DF2 by 0.30 eV (59%). A second check judged r²SCAN+rVV10's mean errors by pass marks that we fixed beforehand. Its measurements are mostly of small molecules, and its desorptions mostly of weakly bound ones, near 200 K. The 55 free-energy barriers to desorption from metals were 22% off, mostly too high, which passes, but is no better than guessing one value for all (rev-vdW-DF2 was 30% off, mostly too low, and misses). Without Au and Ag r²SCAN+rVV10's error is 32%, which would miss. The 31 on bare oxides and graphite were 18% off, which passes (rev-vdW-DF2 was 29% off, and misses). The 20 prefactors of desorption were 1.5 decades off, mostly too high, which only just passes, but is no better than guessing one value for all. The 16 free-energy barriers to a first reaction on metals were 26% off, mostly too low, which misses (rev-vdW-DF2 was 26% off, mostly too low, and misses). The 14 free-energy barriers to a layer's decomposition on metals were 51% off, mostly too high, which misses, and is no better than guessing one value for all (rev-vdW-DF2 was 50% off, and misses). The worst was four times too high, in a perfect layer that left its fragments no free site, and 3 more layers gave no value. The 10 chances that a precursor reacts at a collision were 4.2 decades off, too high in 8, which misses, and is no better than guessing one value for all (rev-vdW-DF2 was 4.0 decades off, too high in 8, and misses). About half of those references are our estimates from the dose that saturates a face, whereas the calculation is for its best site. The 12 chances that H₂ or CH₄ reacts at a collision with a metal were 1.6 decades off, too high in 12, which passes (rev-vdW-DF2 was 1.0 decades off, too high in 10, and passes). The 43 full layers' densities were 27% off, which misses. On metals the outcome was right for 42 of 43 molecules that react on heating, and 18 of 27 that leave whole, which misses. Another 5 of its slowest cases hadn't ended. No rate was checked for a precursor of Mo, Ru or Hf, on a native oxide, or for any precursor on a layer. The Si₃N₄ slab isn't in its lowest form. The values here count from the slab as it was prepared, unless they say otherwise. The SiO₂ slab isn't in its lowest form. The values here count from the slab as it was prepared, unless they say otherwise.", "definitions": "Energies are electronic ones, in eV, with no zero-point term. A binding energy, a top and a reaction energy count from the surface and the molecule apart, and are negative where they lie lower. A reaction's top is its highest saddle, or what stands in for one, and its products may lie higher still. Its barrier is that top above the whole molecule's bound state, as it's given. No barrier was searched between that state and the gas or a path's start, so the desorption barrier is taken as the binding's size. A reaction's values are those of the site where its path was followed, and its product may lie lower at another. A table of the fastest reaction's rates takes each method's own fastest at each temperature. A star marks what is bound to the surface, and ·H a molecule or ligand that has taken up a hydrogen.", "rates": {"about": "Rates are by transition-state theory, from each named method's energies on r²SCAN+rVV10's structures, with a value for each temperature. The spread is the range of the methods' logarithms. rev-vdW-DF2 and optB88-vdW are close kin, so their agreement shows little. Gases are ideal, with their translation, rigid rotation, symmetry number and spin. Calculated vibrations are r²SCAN+rVV10's harmonic ones, of the whole molecule and of the surface's light atoms that it engages. A small imaginary one counts as real, and any under 50 cm⁻¹ is raised to that. Estimated vibrations come from a rule of ours, which turns a gas's rigid motions into soft vibrations and is fitted to calculated ones, so their prefactors are only typical ones. On 919 calculated states, most of them outside that fit, it misses the free energy's thermal part by 12% on average (about 13-fold in a rate at 280 °C), and by far more with bulky ligands, so it's shifted to match a like calculated state where there is one. Every site is taken to cover 0.2 nm², to match the calculated one, to ignore its neighbours and to trap each molecule that strikes it while it's empty. Desorption follows from that by detailed balance. “At once” marks a constant over kT/h, about 10¹³ s⁻¹, where this theory fails and no spread is given. A reaction's rate is how fast an unreacted site is converted for good, if that were its only reaction. A product can fall back until its by-product leaves, or until a further step uses it up, which is assumed to take a second. Only the time that a site spends unreacted is counted, so a rate can exceed that step's. The rate includes the wait for a molecule, so it can't exceed the collisions, and methods that all reach that limit may still differ on the barrier. Tunnelling, other conformers and a weakly bound molecule's free gliding are left out, so the spread isn't the whole error. These are single steps on an ideal face, and not rates of growth.", "celsius": [150, 250, 350], "pressures_Pa": {"precursor": 10}}, "surfaces": {"Si₃N₄": {"is": "amorphous Si₃N₄ with 4.3 NH₂ and 4.3 NH per nm²", "note": "This is one patch of 1.2 nm² of one glass, whose sites differ from each other and from other patches'. Its top has tetrahedra that share an edge, which may be unusually reactive.", "slab's_band_edges_from_the_vacuum_eV": {"r²SCAN+rVV10": {"highest_filled": -4.53, "lowest_empty": -0.76}, "HSE06-D3(BJ)": {"highest_filled": -5.15, "lowest_empty": -0.75}}}, "SiO₂": {"is": "amorphous SiO₂ with 4.1 OH per nm²", "note": "This is one patch of 1.5 nm² of one glass, whose sites differ from each other and from other patches'. It has strained small rings, and hollows about 5 Å deep.", "its_form_here": "These are the values of another form of the surface, 0.02 eV below the prepared one in r²SCAN+rVV10, to which it relaxed once a molecule was taken off.", "slab's_band_edges_from_the_vacuum_eV": {"r²SCAN+rVV10": {"highest_filled": -7.92, "lowest_empty": -1.74}, "HSE06-D3(BJ)": {"highest_filled": -8.86, "lowest_empty": -1.55}}}}, "precursor_on_the_clean_surfaces": {"Si₃N₄": {"cell": "1.16 nm², 105 atoms before the gas, 1×1 k-points and 510 eV", "doubts": ["Some of these results are doubtful; see the notes after them."], "whole_molecule": {"held_by": "1 bond between its Hf and the face's N and 3 hydrogen bonds between its I and the face's H", "shortest_distances_Å": {"its Hf to the face's N": 1.97, "its I to the face's H": 2.56}, "its_most_stretched_bond": "Hf–I, by 9%", "bader_charge_of_the_bound_molecule_e": -0.25, "binding_energy_eV": {"r²SCAN+rVV10": -2.29, "rev-vdW-DF2": -2.05, "optB88-vdW": -2.28, "HSE06-D3(BJ)": -2.91, "ωB97M-V": -2.55, "spread": "0.86 eV (38%)"}, "vibrations": "calculated", "desorption": {"log10_prefactor_per_second_at_250_C": 18.4, "log10_rate_constant_per_second": {"rev-vdW-DF2": [-4.4, 0.0, 2.9], "optB88-vdW": [-7.1, -2.2, 1.1], "HSE06-D3(BJ)": [-14.6, -8.3, -4.0], "ωB97M-V": [-10.3, -4.8, -1.1]}}}, "fastest_reaction_by_r²SCAN+rVV10_at_250_C": {"equation": "N–H* + HfI₄ → N–HfI₃* + HI", "sort": "exchange of its I with the face's N–H", "lengths_at_its_top_Å": {"N–H, parting": 1.02, "Hf–I, parting": 3.71, "Hf–N, forming": 2.33}, "barrier_eV": {"r²SCAN+rVV10": 0.95, "rev-vdW-DF2": 0.94, "optB88-vdW": 0.95, "HSE06-D3(BJ)": 1.09, "ωB97M-V": 1.02, "spread": "0.15 eV (16%)"}, "top_eV": {"r²SCAN+rVV10": -1.35, "rev-vdW-DF2": -1.11, "optB88-vdW": -1.32, "HSE06-D3(BJ)": -1.82, "ωB97M-V": -1.53, "spread": "0.71 eV (53%)"}, "reaction_energy_with_the_by_product_in_the_gas_eV": {"r²SCAN+rVV10": -1.03, "rev-vdW-DF2": -0.84, "optB88-vdW": -0.98, "HSE06-D3(BJ)": -1.37, "ωB97M-V": -1.33, "spread": "0.53 eV (51%)"}, "desorption_barrier_of_the_by_product_eV": {"r²SCAN+rVV10": 1.01, "rev-vdW-DF2": 0.91, "optB88-vdW": 0.98, "HSE06-D3(BJ)": 1.17, "ωB97M-V": 0.97, "spread": "0.26 eV (26%)"}, "vibrations": "calculated", "log10_prefactor_per_second_at_250_C": 11.8, "notes_on_the_results": {"doubts": ["Bonds other than its own changed too, and the energies include that.", "At its path's end the HI has given its proton to another atom, so its desorption energy includes its forming again."]}}, "log10_rate_of_the_fastest_reaction_per_site_per_second": {"r²SCAN+rVV10": [0.8, 2.8, 3.8], "rev-vdW-DF2": [0.8, 2.8, 3.7], "optB88-vdW": [0.7, 2.8, 3.7], "HSE06-D3(BJ)": [-1.1, 1.4, 3.0], "ωB97M-V": [-0.1, 2.1, 3.5], "spread": [1.9, 1.4, 0.8]}, "other_reactions": [{"equation": "HfI₄ → HfI₃* + I*", "doubts": ["Some of these results are doubtful; see the notes after them."], "r²SCAN+rVV10": {"top_eV": -0.5, "reaction_energy_eV": -2.17}, "notes_on_the_results": {"doubts": ["Its saddle is very loose, or another motion's."]}}], "notes_on_the_results": {"doubts": ["One of the face's protons moved to, or well towards, another atom under the bound molecule. The binding includes that, and no barrier to it was searched for."]}}, "SiO₂": {"cell": "1.45 nm², 101 atoms before the gas, 1×1 k-points and 540 eV", "whole_molecule": {"held_by": "2 bonds between its Hf and the face's O and 1 hydrogen bond between its I and the face's H", "shortest_distances_Å": {"its Hf to the face's O": 2.27, "its I to the face's H": 2.64}, "its_most_stretched_bond": "Hf–I, by 6%", "bader_charge_of_the_bound_molecule_e": -0.02, "binding_energy_eV": {"r²SCAN+rVV10": -1.35, "rev-vdW-DF2": -1.09, "optB88-vdW": -1.35, "HSE06-D3(BJ)": -1.64, "ωB97M-V": -1.52, "spread": "0.55 eV (41%)"}, "vibrations": "calculated", "desorption": {"log10_prefactor_per_second_at_250_C": 18.6, "log10_rate_constant_per_second": {"r²SCAN+rVV10": [3.4, 6.3, 8.3], "rev-vdW-DF2": [6.5, 8.8, 10.4], "optB88-vdW": [3.4, 6.3, 8.3], "HSE06-D3(BJ)": [0.0, 3.5, 5.9], "ωB97M-V": [1.4, 4.7, 6.9], "spread": [6.5, 5.3, 4.5]}}}, "fastest_reaction_by_r²SCAN+rVV10_at_250_C": {"equation": "O–H* + HfI₄ → O–HfI₃* + HI", "sort": "exchange of its I with the face's O–H", "lengths_at_its_top_Å": {"O–H, parting": 1.35, "H–I, forming": 1.8, "Hf–O, forming": 2.02}, "barrier_eV": {"r²SCAN+rVV10": 0.54, "rev-vdW-DF2": 0.51, "optB88-vdW": 0.49, "HSE06-D3(BJ)": 0.7, "ωB97M-V": 0.7, "spread": "0.21 eV (39%)"}, "top_eV": {"r²SCAN+rVV10": -0.81, "rev-vdW-DF2": -0.58, "optB88-vdW": -0.86, "HSE06-D3(BJ)": -0.94, "ωB97M-V": -0.83, "spread": "0.36 eV (44%)"}, "reaction_energy_with_the_by_product_in_the_gas_eV": {"r²SCAN+rVV10": -0.58, "rev-vdW-DF2": -0.41, "optB88-vdW": -0.64, "HSE06-D3(BJ)": -0.67, "ωB97M-V": -0.8, "spread": "0.39 eV (67%)"}, "the_same_with_the_product_settled_to_a_lower_form_which_the_rates_do_not_use_eV": {"r²SCAN+rVV10": -0.7, "rev-vdW-DF2": -0.58, "optB88-vdW": -0.75, "HSE06-D3(BJ)": -0.79, "ωB97M-V": -0.87, "spread": "0.29 eV (41%)"}, "desorption_barrier_of_the_by_product_eV": {"r²SCAN+rVV10": 0.32, "rev-vdW-DF2": 0.29, "optB88-vdW": 0.37, "HSE06-D3(BJ)": 0.41, "ωB97M-V": 0.3, "spread": "0.12 eV (38%)"}, "vibrations": "calculated", "log10_prefactor_per_second_at_250_C": 13.8}, "log10_rate_of_the_fastest_reaction_per_site_per_second": {"r²SCAN+rVV10": [4.0, 3.9, 3.9], "rev-vdW-DF2": [4.0, 3.9, 3.7], "optB88-vdW": [4.0, 3.9, 3.9], "HSE06-D3(BJ)": [4.0, 3.9, 3.9], "ωB97M-V": [4.0, 3.9, 3.9], "spread": [0.0, 0.0, 0.2]}}}, "comparison": {"about": "These are calculated steps on ideal slabs, and no forecast of whether or where a film grows, even where the methods agree. A rule that we built on such steps called 22 of 50 published cases of selective deposition rightly (44%), where always saying “no selectivity” gets 25. What follows comes from the same states as the rates above. The precursor's uptake is how often an empty site gains it for at least a second. Where the bound molecule stays that long, every collision is assumed to count, less any that a calculated saddle before that state turns back. Otherwise it's the collisions times the chance of its likeliest reaction that leaves its central atom there. It has a range where a product can fall back or carry that atom off, or where the whole molecule, if it ignored its neighbours, would fill most sites but leaves within a second, as the further step that uses that state up takes a second or no time. Where r²SCAN+rVV10 has a by-product leave within that second, its calculated exit is the further step, and gives no range.", "log10_of_the_precursor's_uptake_on_Si₃N₄_over_that_on_SiO₂": {"r²SCAN+rVV10": [0.0, 0.0, 0.0], "rev-vdW-DF2": [0.0, 0.0, 0.2], "optB88-vdW": [0.0, 0.0, 0.0], "HSE06-D3(BJ)": [0.0, 0.0, 0.0], "ωB97M-V": [0.0, 0.0, 0.0], "spread": [0.0, 0.0, 0.2]}, "at_250_C": "By r²SCAN+rVV10, on Si₃N₄ the precursor binds by 2.3 eV and stays, and is assumed to be taken up at every collision, which is an upper limit, as any barrier on its way in is left out. On SiO₂ the precursor is taken up by reacting (O–H* + HfI₄ → O–HfI₃* + HI), at about 10^4 s⁻¹. Its calculated uptake is within tenfold on the two by all 5 methods. It's over 1 s⁻¹ on both by all 5 methods."}, "run_times": {"about": "Measured hours of all the calculations that this pair draws on, most of which other records share. A card is a GPU.", "programs": ["dft", "dft", "PET-MAD-S 1.6.0", "simple-dftd3 1.7"], "r²SCAN+rVV10": {"core_hours": 64.12}, "rev-vdW-DF2": {"core_hours": 4.47}, "optB88-vdW": {"core_hours": 5.26}, "HSE06-D3(BJ)": {"core_hours": 0.88, "card_hours": 0.09}, "ωB97M-V": {"core_hours": 6.78, "card_hours": 0.16}, "searches, and other runs": {"core_hours": 54.25, "card_hours": 0.06}}}